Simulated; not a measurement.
{"formula": "K2O", "space_group": "Fm-3m", "property": "relaxed structure and ground state", "method": {"name": "LAK", "program": "VASP 6.6.1", "in_general": "The crystal is relaxed with density functional theory in VASP, a plane-wave PAW code, using LAK, a meta-GGA functional, with spin. DFT starts from a learned potential's guess (PET-MAD or PET-OMat) where that lies near the starting structure, and from the starting structure too where the guess goes far. A few collinear magnetic orders are tried wherever a moment survives, and the relaxation keeps the starting symmetry unless such an order lowers it. All this is at 0 K, for perfectly ordered crystals, without zero-point energy, spin–orbit coupling, a Hubbard U or long-range dispersion forces. VASP gives the energies, forces and stresses, and our own optimiser moves the atoms and the cell, with the stress corrected for the finite cutoff."}, "values": {"volume_Å3_per_atom": 21.57, "density_g_per_cm3": 2.42, "formation_energy_eV_per_atom": -1.218, "band_gap_eV": 2.13, "least_direct_gap_eV": 2.63, "magnetic_order": "none"}, "structure": {"cell": {"a": 6.373}, "sites": [["K", "8c", 0.25, 0.25, 0.25], ["O", "4a", 0, 0, 0]], "relaxed_in": "LAK", "starting_structure": "a measured one from the Crystallography Open Database", "before_relaxation": {"space_group": "Fm-3m", "cell": {"a": 6.436}, "sites": [["K", "8c", 0.25, 0.25, 0.25], ["O", "4a", 0, 0, 0]]}}, "measured": ["Measured at an unlisted temperature: a = 6.436 Å (Zintl et al., Zeitschrift für Elektrochemie und angewandte physikalische Chemie 40, 588, 1934; COD 1010878). Cells that old were often given in kX units, and so may be 0.2% too short. The relaxed volume is 2.9% smaller."], "notes_on_the_results": {"notes": ["Relaxed K₂O: space group Fm-3m, 3 atoms in the primitive cell, 21.57 Å³ per atom, 2.42 g/cm³", "Neighbours: K has 4 O at 2.76 Å [KO₄ tetrahedron]. O has 8 K at 2.76 Å [OK₈ cube]. The shortest K–K distance is 3.19 Å.", "Formation energy: −1.218 eV per atom, from bcc K (space group Im-3m) and O₂ molecules.", "Magnetism: no moments survive from a start with parallel spins.", "Band gap (LAK): 2.13 eV, indirect, from X to Γ. The least direct gap is 2.63 eV, at Γ."]}, "run_times": {"this_calculation": ["VASP, LAK single point, 2 runs (3 atoms): 26 s (7×7×7 k-mesh) and 36 s (4×4×4 k-mesh, spin-polarised, light settings) on 4 vCPUs (AMD EPYC).", "The learned potential PET-OMat, finite-difference Hessian to precondition DFT's relaxation (3 atoms): 11 s on 4 vCPUs (Intel Xeon).", "VASP, LAK relaxation (3 atoms, 4×4×4 k-mesh, 3 steps): 57 s on 4 vCPUs (AMD EPYC).", "VASP, LAK single point with band energies (3 atoms, 5×5×5 k-mesh, bands at 75 k-points): 98 s on 4 vCPUs (AMD EPYC).", "Together these used 15 vCPU-minutes."]}}